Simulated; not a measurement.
{"formula": "SrAl2Te2Se2", "space_group": "Cccm", "property": "effective masses", "method": {"name": "r²SCAN+rVV10 without spin–orbit coupling or phonons, as the bare bands' conductivity masses, averaged over each edge's carriers at 300 K", "program": "The DFT code and BoltzTraP2 26.3.1", "known_error": "In our tests against HSE06 with spin–orbit coupling, r²SCAN's mean masses were 8% off for the electrons of 12 semiconductors and 13% off for the holes of nine, which were mostly too light."}, "notes": ["A carrier's mass is the harmonic mean over directions.", "The distance to the next band is the least at one k-point, among the states within 0.1 eV of the edge.", "Spin–orbit coupling on its heavy atoms can change the masses markedly.", "Spin–orbit coupling splits a degenerate valence top, and can make the holes' density-of-states mass lighter.", "Coordinates of k are in the reciprocal axes of the conventional cell.", "The remaining notes are on the crystal's structure and ground state.", "The gap in r²SCAN+rVV10 is typically 20 to 30% too narrow, by our tests."], "structure": {"cell": {"a": 6.496, "b": 11.502, "c": 11.281}, "sites": [["Sr", "4a", 0, 0, 0.25], ["Al", "8l", 0.0169, 0.2553, 0], ["Te", "8l", 0.2449, 0.9217, 0], ["Se", "8k", 0.25, 0.25, 0.1651]], "relaxed_in": "r²SCAN+rVV10", "starting_structure": "a calculated one, made by putting other elements into a structure from the Materials Project or the Crystallography Open Database and relaxing it with the learned potential PET-OMat"}, "values": {"electron_mass_mₑ": 0.44, "electron_masses_by_direction_mₑ": {"along b": 0.35, "along a": 0.42, "along c": 0.63}, "electron_density_of_states_mass_mₑ": 0.43, "effective_density_of_conduction_states_at_300_K_per_cm3": 7.2e+18, "conduction_bottom_at": "zone-boundary point k = (0, 1, 0)", "distance_to_the_next_conduction_band_eV": 0.45, "hole_mass_mₑ": 0.66, "hole_masses_by_direction_mₑ": {"along b": 0.33, "along a": 1.0, "along c": 1.9}, "hole_density_of_states_mass_mₑ": 1.3, "effective_density_of_valence_states_at_300_K_per_cm3": 3.5e+19, "valence_top_at": "zone-boundary point k = (0, 0, 0.5)", "distance_to_the_next_valence_band_eV": 0.0}, "ground_state": {"method": "r²SCAN+rVV10", "program": "dft", "energy_above_hull_meV_per_atom": 27, "magnetic_order": "none"}, "notes_on_the_results": {"notes": ["Two bands meet at the valence top."]}, "run_times": {"this_property": ["r²SCAN+rVV10 single point with band energies, 5 runs (14 atoms, 24 k-points): from 12 s (bands at 34 k-points) to 29 s (bands at 320 k-points) on 16 vCPUs (AMD EPYC), summing to 1.8 min.", "BoltzTraP2, band interpolation and Boltzmann transport (14 atoms, 5 bands, 427 irreducible k-points): 3 s on 4 vCPUs (AMD EPYC).", "Together these used 28 vCPU-minutes."]}}